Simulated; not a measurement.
{"formula": "Li5Au6Sn", "space_group": "Immm", "property": "Mössbauer parameters", "of": {"nucleus": "119Sn"}, "method": {"name": "r²SCAN", "program": "dft", "known_error": "In our tests its isomer shifts missed 27 measured ones by 0.12 mm/s on average, and its splittings were typically a quarter off, and too large for tin(II)."}, "notes": ["The parameters are for atoms at rest. Velocities are for the γ ray of 23.87 keV. The splitting has the sign of eQVzz, for the excited level's tabulated quadrupole moment Q of −132 mb (Stone, IAEA, INDC(NDS)-0833, 2021).", "The isomer shift is against CaSnO₃ or SnO₂, from the density at the nucleus by a straight line that is fitted to the measured shifts of 27 sites. How well it ranks similar crystals hasn't been tested.", "Spin–orbit coupling is left out, which can move the gradients at and beside Au and Sn. In our tests it moved some heavy elements' by next to nothing, and Bi's in Bi₂Se₃ by over half."], "values": {"sites": {"Sn": {"isomer_shift_mm_per_s": 1.9, "quadrupole_splitting_mm_per_s": -0.17, "Vzz_1e21_V_per_m2": 2.08, "asymmetry": 0.14, "Vzz_axis": "along b"}}}, "structure": {"cell": {"a": 4.422, "b": 6.493, "c": 13.222}, "sites": [["Li", "2a", 0, 0, 0], ["Li", "4i", 0, 0, 0.3402], ["Li", "4j", 0.5, 0, 0.1724], ["Au", "4h", 0, 0.279, 0.5], ["Au", "8l", 0, 0.2332, 0.174], ["Sn", "2d", 0.5, 0, 0.5]], "relaxed_in": "r²SCAN", "starting_structure": "a calculated one from the Open Quantum Materials Database"}, "ground_state": {"method": "r²SCAN", "program": "dft", "energy_above_hull_meV_per_atom": 5, "magnetic_order": "none"}, "notes_on_the_results": {"notes": ["At Sn, a coarser mesh of k-points changes the quadrupole splitting by 0.02 mm/s.", "By Löwdin's projections, Sn's valence shell holds 1.62 s and 3.23 p electrons, of which the p orbital along the axis of Vzz holds 1.06 electrons, and the two across it 1.09 each on average. These counts move charge from anions to cations, so they compare only between sites with like neighbours, and to about 0.03 electron. In our tests an imbalance of under 0.2 electron followed the gradient poorly. In a few test crystals an s electron was worth about +3.6 mm/s of shift, and a p electron −0.4.", "The remaining notes are on the crystal's structure and ground state.", "The crystal's relaxation began in space group C2/m with 12 atoms in the primitive cell, and ended within 0.03 Å of the higher symmetry of space group Immm."]}, "run_times": {"this_property": ["r²SCAN single point with electric field gradients, 2 runs (12 atoms): 19 s (480 k-points) and 24 s (960 k-points) on 16 vCPUs (Intel Xeon).", "r²SCAN single point (12 atoms, 480 k-points): 18 s on 16 vCPUs (Intel Xeon).", "Together these used 16 vCPU-minutes."]}}